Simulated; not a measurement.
{"formula": "Mn4Ni15Sb", "space_group": "P4/mmm", "property": "plasma frequency and Fermi velocity", "method": {"name": "r²SCAN", "program": "The DFT code and BoltzTraP2 26.3.1", "known_error": "In our tests on 28 metals, its plasma frequencies missed the measured ones by 13% in the median and were mostly too high, most of all in the magnets Fe and FeSn, at 1.7 and 2.6 times the measured."}, "notes": ["BoltzTraP2 interpolated the bands from 4023 irreducible k-points. The sums over the Fermi surface are at 300 K, without spin–orbit coupling. The plasma frequency is Drude's, unscreened. All electrons are taken to have one mean free path λ, which isn't calculated. Correlations that make electrons heavier are left out.", "These are the figures of the magnetic order that is given, and can change much with that order.", "The remaining notes are on the crystal's structure and ground state.", "r²SCAN can give a metal moments that are too large, or that the real one lacks, and can choose the wrong order."], "caution": "The crystal's structure or ground state is in some doubt; see the notes after the results.", "values": {"plasma_frequency_eV": 4.2, "rms_fermi_velocity_1e5_m_per_s": 4.04, "resistivity_times_mean_free_path_1e-16_ohm_m2": 13.6, "lowest_plasma_frequency_eV": 3.67, "highest_plasma_frequency_eV": 4.45, "resistivity_times_mean_free_path_along_best_axis_1e-16_ohm_m2": 11.6, "resistivity_times_mean_free_path_along_worst_axis_1e-16_ohm_m2": 21.2, "spin_polarisation_of_current_percent": 66}, "structure": {"cell": {"a": 3.59, "c": 17.797}, "sites": [["Mn", "2g", 0, 0, 0.206], ["Mn", "2g", 0, 0, 0.4018], ["Ni", "1c", 0.5, 0.5, 0], ["Ni", "2e", 0, 0.5, 0.5], ["Ni", "2h", 0.5, 0.5, 0.2041], ["Ni", "2h", 0.5, 0.5, 0.4017], ["Ni", "4i", 0, 0.5, 0.1068], ["Ni", "4i", 0, 0.5, 0.3034], ["Sb", "1a", 0, 0, 0]], "relaxed_in": "r²SCAN", "starting_structure": "a calculated one from the Alexandria database"}, "ground_state": {"method": "r²SCAN", "program": "dft", "energy_above_hull_meV_per_atom": 10, "magnetic_order": "ferromagnetic", "kind_of_order_is_decided_in_this_method": false}, "notes_on_the_results": {"notes": ["The plasma frequency is 4.45 eV in the ab plane and 3.67 along c, with a root mean square of 4.20.", "The resistivity times λ is 11.6 × 10⁻¹⁶ Ω m² in the ab plane and 21.2 along c, with a harmonic mean of 13.6.", "The mean plasma frequency is 3.83 eV for the majority spin and 1.74 eV for the minority spin, which add in squares. In these sums the two spins have 0.18 and 0.29 states per eV and atom, with root-mean-square velocities of 5.92 and 2.13 × 10⁵ m/s. With one relaxation time, the current's spin polarisation is 66%, in favour of the majority spin.", "The remaining notes are on the crystal's structure and ground state.", "The magnetic order is undecided, since the lowest states are too close to rank with confidence."]}, "run_times": {"this_property": ["r²SCAN single point with band energies, 45 runs (20 atoms, 968 k-points, spin-polarised): from 38 s (bands at 45 k-points) to 4.2 min (bands at 201 k-points) on 16 vCPUs, summing to 87 min.", "BoltzTraP2, band interpolation and Boltzmann transport, 5 runs (20 atoms): from 6 s (29 bands, 45 irreducible k-points) to 27 s (31 bands, 1,512 irreducible k-points) on 4 vCPUs (AMD EPYC), summing to 75 s.", "BoltzTraP2, band interpolation and Boltzmann transport (20 atoms, 31 bands, 4,023 irreducible k-points): 87 s on 32 vCPUs (AMD EPYC).", "Together these used 24 vCPU-hours."]}}